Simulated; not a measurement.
{"formula": "Li2La3In4", "space_group": "C2/m", "property": "plasma frequency and Fermi velocity", "method": {"name": "r²SCAN", "program": "The DFT code and BoltzTraP2 26.3.1", "known_error": "In our tests on 28 metals, its plasma frequencies missed the measured ones by 13% in the median and were mostly too high, most of all in the magnets Fe and FeSn, at 1.7 and 2.6 times the measured."}, "notes": ["BoltzTraP2 interpolated the bands from 946 irreducible k-points. The sums over the Fermi surface are at 300 K, without spin–orbit coupling. The plasma frequency is Drude's, unscreened. All electrons are taken to have one mean free path λ, which isn't calculated. Correlations that make electrons heavier are left out.", "These are the figures of the magnetic order that is given, and can change much with that order."], "caution": "Some of these results are doubtful; see the notes after them.", "values": {"plasma_frequency_eV": 1.14, "rms_fermi_velocity_1e5_m_per_s": 2.6, "resistivity_times_mean_free_path_1e-16_ohm_m2": 104, "lowest_plasma_frequency_eV": 1.0, "highest_plasma_frequency_eV": 1.34, "resistivity_times_mean_free_path_along_best_axis_1e-16_ohm_m2": 77.5, "resistivity_times_mean_free_path_along_worst_axis_1e-16_ohm_m2": 133}, "structure": {"cell": {"a": 11.462, "b": 5.042, "c": 9.58, "beta": 117.05}, "sites": [["Li", "4i", 0.4048, 0, 0.7341], ["La", "2a", 0, 0, 0], ["La", "4i", 0.3283, 0, 0.3435], ["In", "4i", 0.036, 0, 0.368], ["In", "4i", 0.261, 0, 0.9186]], "relaxed_in": "r²SCAN", "starting_structure": "a calculated one from the Alexandria database"}, "ground_state": {"method": "r²SCAN", "program": "dft", "energy_above_hull_meV_per_atom": 3, "magnetic_order": "antiferromagnetic", "kind_of_order_is_decided_in_this_method": false}, "notes_on_the_results": {"notes": ["The plasma frequency is 1.34 eV at 3° from the normal to the ab plane, 1.05 along b and 1.00 at 3° from a, with a root mean square of 1.14. On their own k-mesh, these sums have 0.20 states per eV and atom at the Fermi level.", "The resistivity times λ is 77.5 × 10⁻¹⁶ Ω m² at 4° from the normal to the ab plane, 120 along b and 133 at 4° from a, with a harmonic mean of 104.", "In this method it has few carriers, whose number rests on a slight overlap of the bands, so these figures are only rough.", "The remaining notes are on the crystal's structure and ground state.", "The magnetic order is undecided, since the lowest states are too close to rank with confidence. DFT often gives a metal weak moments that the real one lacks, so this one's may not be real."]}, "run_times": {"this_property": ["r²SCAN single point with band energies, 8 runs (18 atoms, 200 k-points, spin-polarised): from 76 s (bands at 50 k-points) to 5.6 min (bands at 320 k-points) on 16 vCPUs, summing to 21 min.", "BoltzTraP2, band interpolation and Boltzmann transport, 4 runs (18 atoms): from 2 s (16 bands, 50 irreducible k-points) to 7 s (18 bands, 946 irreducible k-points) on 4 vCPUs (AMD EPYC), summing to 15 s.", "Together these used 5.6 vCPU-hours."]}}